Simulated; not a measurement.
{"formula": "C28H18N4O4S4", "space_group": "P-1", "property": "Bader charges", "method": {"name": "r²SCAN+rVV10, with Bader's analysis of the density", "program": "our DFT code", "known_error": "In our tests on over 100 crystals, our DFT code's and VASP's mean charges of an element differed by 0.01 e in the median, and by about 0.3 e at most, in perchlorates, where our DFT code's match a calculation with all the electrons."}, "notes": ["Sites are numbered by element in the order of the structure's list, and are given only where an element's atoms differ by 0.05 e or more.", "A Bader charge is not an oxidation state: in a salt it's usually smaller, and in an alloy it also counts how the atoms share the space.", "Our own script averages the atoms' charges, and gives any maximum of the density on a bond between two like atoms of a non-metal or metalloid to those atoms."], "caution": "The crystal's structure or ground state is in some doubt; see the notes after the results.", "structure": {"cell": {"a": 5.255, "b": 8.506, "c": 14.138, "alpha": 80.17, "beta": 86.37, "gamma": 84.47}, "sites": [["C", "2i", 0.0192, 0.0069, 0.0504], ["C", "2i", 0.0691, 0.9062, 0.4123], ["C", "2i", 0.084, 0.0358, 0.2423], ["C", "2i", 0.096, 0.4769, 0.6572], ["C", "2i", 0.1133, 0.047, 0.7804], ["C", "2i", 0.1018, 0.0565, 0.3467], ["C", "2i", 0.1445, 0.0612, 0.8749], ["C", "2i", 0.2195, 0.0869, 0.0753], ["C", "2i", 0.2516, 0.102, 0.1699], ["C", "2i", 0.2547, 0.5334, 0.7941], ["C", "2i", 0.3375, 0.119, 0.3669], ["C", "2i", 0.3716, 0.4284, 0.629], ["C", "2i", 0.4473, 0.4189, 0.7883], ["C", "2i", 0.4705, 0.4964, 0.9545], ["H", "2i", -0.003, 0.3727, 0.6904], ["H", "2i", -0.0036, 0.5403, 0.5948], ["H", "2i", 0.0575, 0.8573, 0.6356], ["H", "2i", 0.2458, 0.1, 0.7248], ["H", "2i", 0.3009, 0.126, 0.8896], ["H", "2i", 0.3537, 0.1414, 0.0209], ["H", "2i", 0.3817, 0.3469, 0.577], ["H", "2i", 0.4071, 0.167, 0.1859], ["H", "2i", 0.4705, 0.5348, 0.5999], ["O", "2i", 0.0847, 0.587, 0.7248], ["O", "2i", 0.5034, 0.3425, 0.7115], ["N", "2i", 0.0373, 0.7873, 0.4626], ["N", "2i", 0.4771, 0.8315, 0.6161], ["S", "2i", 0.215, 0.6181, 0.899], ["S", "2i", 0.356, 0.6362, 0.1138]], "relaxed_in": "r²SCAN+rVV10", "starting_structure": "a measured one from the Crystallography Open Database"}, "values": {"mean_charges_e": {"C": 0.25, "H": 0.09, "O": -1.13, "N": -1.27, "S": 0.25}, "charges_of_unlike_sites_e": {"C1": 0.0, "C2": 0.99, "C3": -0.04, "C4": 0.45, "C5": -0.03, "C6": 0.18, "C7": -0.02, "C8": -0.03, "C9": -0.02, "C10": 0.45, "C11": 1.0, "C12": 0.44, "C13": 0.43, "C14": -0.28, "H1": 0.07, "H2": 0.08, "H3": 0.22, "H4": 0.06, "H5": 0.07, "H6": 0.07, "H7": 0.07, "H8": 0.08, "H9": 0.06}, "mean_basin_volumes_Å3": {"C": 9.5, "H": 6.0, "O": 14.1, "N": 22.3, "S": 24.2}}, "ground_state": {"method": "r²SCAN+rVV10", "program": "our DFT code", "energy_above_hull_meV_per_atom": 369, "magnetic_order": "none"}, "notes_on_the_results": {"notes": ["The remaining notes are on the crystal's structure and ground state.", "Its volume ends 7% smaller than in the measured structure from which it began. The calculation leaves out thermal and zero-point expansion.", "In our tests on crystals of molecules, so narrow a gap in r²SCAN+rVV10 was typically 25 to 40% narrower than HSE06's, which may itself be too narrow."]}, "run_times": {"this_property": ["Our DFT code, r²SCAN+rVV10 single point with Bader charges (58 atoms, 72 k-points): 43 s on 16 vCPUs (AMD EPYC)."]}}